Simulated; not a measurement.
{"formula": "TiNbRh2", "space_group": "P4/mmm", "property": "Bader charges", "method": {"name": "r²SCAN, with Bader's analysis of the density", "program": "our DFT code", "known_error": "In our tests on over 100 crystals, our DFT code's and VASP's mean charges of an element differed by 0.01 e in the median, and by about 0.3 e at most, in perchlorates, where our DFT code's match a calculation with all the electrons."}, "notes": ["A Bader charge is not an oxidation state: in a salt it's usually smaller, and in an alloy it also counts how the atoms share the space.", "Our own script averages the atoms' charges, and gives any maximum of the density on a bond between two like atoms of a non-metal or metalloid to those atoms.", "Electrons between the atoms, as in an electride, count as an atom's unless the density has a maximum there."], "structure": {"cell": {"a": 2.924, "c": 7.11}, "sites": [["Ti", "1a", 0, 0, 0], ["Nb", "1b", 0, 0, 0.5], ["Rh", "2h", 0.5, 0.5, 0.2208]], "relaxed_in": "r²SCAN", "starting_structure": "a calculated one from the Open Quantum Materials Database"}, "values": {"mean_charges_e": {"Ti": 1.48, "Nb": 1.01, "Rh": -1.25}, "mean_basin_volumes_Å3": {"Ti": 8.8, "Nb": 14.6, "Rh": 18.7}}, "ground_state": {"method": "r²SCAN", "program": "our DFT code", "energy_above_hull_meV_per_atom": 0, "magnetic_order": "none"}, "run_times": {"this_property": ["Our DFT code, r²SCAN single point with Bader charges (4 atoms, 3,468 k-points): 18 s on 4 vCPUs (AMD EPYC)."]}}